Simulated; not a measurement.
{"formula": "Sc4Pt2Sn", "space_group": "P6_3/mmc", "property": "relaxed structure and formation energy", "method": {"name": "r²SCAN", "program": "dft", "known_error": "On alloys and other crystals with few anions or none in our tests, it missed measured formation enthalpies by 0.05 eV per atom and volumes by 1.5% on average. Its competing phases and elements may have used any of our builds. Put on one zero, their energies agreed within 0.13 meV per atom in nine of ten, but about one magnetic run in fifty ended in another state."}, "notes": ["A learned potential took the relaxation's first steps, and DFT finished it. No distortion of lower symmetry was looked for, except any that an order of spins or orbitals brings, so the crystal may be unstable against one.", "The values with spin–orbit coupling rest on a further run, with no atom moved. All the others leave it out.", "The hull is built from a list of measured and predicted phases of these elements, in the same method. Most of those were relaxed by a learned potential and then loosely by DFT, which in a few left the potential's cell as it was.", "In our tests the cohesive energies of 22 transition metals missed by 0.4 eV per atom on average, and a compound carries its elements' errors in proportion.", "The states at the Fermi level are averaged over about 0.1 eV.", "A label such as Sc1 counts that element's sites, in the structure's order.", "The formation energy is relative to hcp Sc (ferromagnetic in r²SCAN, unlike the real metal; the moments lower that metal by about 40 meV per Sc atom), fcc Pt and grey Sn.", "Our list of phases has no other structure of this formula, so none was compared.", "r²SCAN puts grey tin, the reference for Sn, about 0.1 eV per atom too far below white tin, the metal (against the real difference in Mehl et al., arXiv:2010.07168). So a metal's formation energy can be about 0.1 eV too high for each Sn atom, as our fit to measured intermetallics also finds, with a wide scatter. That changes its energy above the hull only where elemental Sn is a competing phase."], "values": {"formation_energy_eV_per_atom": -0.982, "energy_above_hull_meV_per_atom": 83, "cohesive_energy_eV_per_atom": 5.37, "band_gap_eV": 0.0, "states_at_fermi_level_per_eV_per_atom": 0.39, "unenhanced_sommerfeld_coefficient_mJ_per_K2_per_mol_of_atoms": 0.93, "density_g_per_cm3": 8.07, "volume_Å3_per_atom": 20.25, "magnetic_order": "none", "formation_energy_with_spin_orbit_eV_per_atom": -0.974, "band_gap_with_spin_orbit_eV": 0.0, "states_at_fermi_level_with_spin_orbit_per_eV_per_atom": 0.35, "dimensions_of_bonding": 3, "is_polar": false, "nearest_neighbours_Å": {"Sc–Pt": 2.67, "Sc–Sn": 2.75}, "neighbours": {"Sc1": "6 Pt at 2.88 Å, 6 Sc at 3.30 Å and 2 Sn at 3.61 Å", "Sc2": "3 Sn at 2.75 Å, 2 Pt at 2.77 Å and 6 Sc at 3.27 Å", "Sc3": "4 Pt (1 at 2.67 and 3 at 2.92 Å), 7 Sc (3 at 3.27, 3 at 3.30 and 1 at 3.55 Å) and 3 Sn at 3.27 Å", "Pt": "8 Sc at 2.67 to 2.92 Å and 3 Pt at 3.22 Å", "Sn": "11 Sc (3 at 2.75, 6 at 3.27 and 2 at 3.61 Å)"}, "shortest_distances_of_other_pairs_Å": {"Pt–Sn": 3.9}, "lowest_mixture_of_other_formulas": [{"formula": "ScPt", "space_group": "Cmcm", "share_of_atoms": 0.381, "formation_energy_eV_per_atom": -1.32, "structure_is_from": "OQMD"}, {"formula": "Sc5Sn3", "space_group": "P6_3/mcm", "share_of_atoms": 0.381, "formation_energy_eV_per_atom": -0.753, "structure_is_from": "the Materials Project"}, {"formula": "Sc3Pt2", "space_group": "P-3m1", "share_of_atoms": 0.238, "formation_energy_eV_per_atom": -1.157, "structure_is_from": "OQMD"}], "energy_above_that_mixture_meV_per_atom": 83}, "structure": {"cell": {"a": 4.763, "c": 14.428}, "sites": [["Sc", "2a", 0, 0, 0], ["Sc", "2c", "1/3", "2/3", 0.25], ["Sc", "4f", "1/3", "2/3", 0.6269], ["Pt", "4f", "1/3", "2/3", 0.0582], ["Sn", "2b", 0, 0, 0.25]], "relaxed_in": "r²SCAN", "before_relaxation": {"source": "a calculated one from the Alexandria database", "space_group": "P6_3/mmc", "cell": {"a": 4.78, "c": 14.451}, "sites": [["Sc", "2a", 0, 0, 0], ["Sc", "2c", "1/3", "2/3", 0.25], ["Sc", "4f", "1/3", "2/3", 0.6281], ["Pt", "4f", "1/3", "2/3", 0.0586], ["Sn", "2b", 0, 0, 0.25]]}}, "notes_on_the_results": {"notes": ["The ScPt in the mixture lies 15 meV per atom below a measured form, which is in space group Pm-3m (COD 1523662).", "No lower state came from starting with parallel spins."]}, "run_times": {"relaxation_and_ground_state": ["The learned potential PET-MAD, first guess at the structure, which DFT may not use (14 atoms): 11 s on 4 vCPUs (AMD EPYC).", "r²SCAN single point, 5 runs (14 atoms): from 16 s (192 k-points, light settings) to 52 s (192 k-points, spin-polarised, light settings) on 4 vCPUs (Intel Xeon), summing to 3.0 min.", "r²SCAN relaxation (14 atoms, 192 k-points, 5 steps): 16 s on 16 vCPUs (Intel Xeon).", "r²SCAN single point with band energies (14 atoms, 192 k-points, bands at 90 k-points): 13 s on 16 vCPUs (Intel Xeon).", "r²SCAN single point with density of states (14 atoms, 72 k-points, 576-point k-mesh for the density of states): 27 s on 4 vCPUs (Intel Xeon).", "r²SCAN+SOC single point with density of states (14 atoms, 72 k-points, 576-point k-mesh for the density of states): 42 s on 16 vCPUs (Intel Xeon).", "Together these used 33 vCPU-minutes."]}}